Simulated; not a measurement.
{"formula": "GaH2(BH4)", "space_group": "C2/c", "property": "Seebeck coefficient against doping and temperature", "of": {"carriers": "electrons"}, "method": {"name": "Boltzmann equation at a constant relaxation time, on r²SCAN's bands with spin–orbit coupling and without rVV10", "program": "The DFT code and BoltzTraP2 26.3.1", "known_error": "In our only tests with gaps over 1 eV in r²SCAN, on three oxides and TiCoSb, whose gaps reach 2.2 eV, it fell short of all 14 measured coefficients, typically by a third."}, "notes": ["BoltzTraP2 interpolated the bands from 166 k-points that symmetry leaves distinct, and misses further points near the edges by about 3 meV.", "Each mass is that of one parabolic band with as many electrons and the same conductivity or Seebeck coefficient.", "The values without an axis are for grains of all orientations side by side. In so low a symmetry the axes are the conductivity's principal ones, which are found anew at each doping and temperature.", "While one sign of carrier conducts, the coefficient depends on how the relaxation time changes with energy, and not on its length. The second set of values has scattering in proportion to the density of states, which in doped crystals missed measurements by more, nearly always falling short, and sometimes had the wrong sign.", "The highest power factor is sought among the dopings of 10¹⁷ to 10²¹ per cm³ that give the coefficient the carriers' own sign, and leave the Fermi level within 0.5 eV of the gap.", "Doping only moves the Fermi level in the static crystal's bands, which is crude at 10²¹ per cm³. Phonon drag and polarons are left out, and whether the crystal can be so doped or so heated isn't calculated.", "The remaining notes are on the crystal's structure and ground state.", "The gap in r²SCAN+rVV10 is typically 20 to 30% too narrow, by our tests."], "values": {"net_doping_per_cm3": [1e+18, 1e+19, 1e+20, 1e+21], "seebeck_coefficient_microvolt_per_K": {"300 K": [-491, -300, -153, -57], "600 K": [-633, -436, -252, -98], "900 K": [-697, -499, -305, -126]}, "seebeck_coefficient_with_scattering_by_density_of_states_microvolt_per_K": {"300 K": [-404, -212, -52, -14], "600 K": [-519, -322, -141, -34], "900 K": [-594, -397, -206, -58]}, "seebeck_coefficient_by_axis_microvolt_per_K": {"best conducting": {"300 K": [-494, -303, -165, -65], "600 K": [-654, -458, -272, -107], "900 K": [-713, -515, -320, -132]}, "second": {"300 K": [-501, -309, -153, -35], "600 K": [-616, -419, -231, -70], "900 K": [-671, -473, -278, -100]}, "third": {"300 K": [-460, -266, -106, -73], "600 K": [-590, -394, -215, -128], "900 K": [-689, -492, -304, -164]}}, "conductivity_over_relaxation_time_1e18_per_ohm_m_s": {"300 K": [0.034, 0.34, 3.1, 22], "600 K": [0.027, 0.27, 2.6, 20], "900 K": [0.021, 0.21, 2.1, 17]}, "conductivity_over_relaxation_time_by_axis_1e18_per_ohm_m_s": {"best conducting": {"300 K": [0.049, 0.49, 4.6, 43], "600 K": [0.043, 0.43, 4.2, 38], "900 K": [0.037, 0.37, 3.7, 32]}, "second": {"300 K": [0.038, 0.37, 3.4, 19], "600 K": [0.03, 0.29, 2.7, 16], "900 K": [0.021, 0.21, 2.0, 13]}, "third": {"300 K": [0.016, 0.16, 1.1, 3.9], "600 K": [0.009, 0.088, 0.76, 4.5], "900 K": [0.0063, 0.062, 0.58, 4.5]}}, "fermi_level_above_the_conduction_band_bottom_eV": {"300 K": [-0.08, -0.01, 0.07, 0.22], "600 K": [-0.23, -0.11, 0.02, 0.2], "900 K": [-0.42, -0.24, -0.06, 0.16]}, "conductivity_mass_in_electron_masses": {"300 K": [0.82, 0.83, 0.92, 1.3], "600 K": [1.0, 1.0, 1.1, 1.4], "900 K": [1.3, 1.3, 1.4, 1.7]}, "seebeck_mass_in_electron_masses": {"300 K": [0.98, 1.0, 1.4, 1.9], "600 K": [1.5, 1.5, 1.6, 1.8], "900 K": [1.6, 1.6, 1.6, 1.6]}, "highest_power_factor_over_relaxation_time_1e10_W_per_m_K2_s": {"300 K": 9.6, "600 K": 23, "900 K": 29}, "doping_at_that_power_factor_per_cm3": {"300 K": 3e+20, "600 K": 4e+20, "900 K": 5e+20}, "seebeck_coefficient_at_that_power_factor_microvolt_per_K": {"300 K": -102, "600 K": -149, "900 K": -175}, "gap_of_these_bands_eV": 5.33}, "structure": {"cell": {"a": 13.417, "b": 8.726, "c": 9.787, "beta": 125.21}, "sites": [["Ga", "4e", 0, 0.189, 0.25], ["Ga", "8f", 0.1909, 0.384, 0.7859], ["B", "4e", 0, 0.6695, 0.25], ["B", "8f", 0.1524, 0.0667, 0.513], ["H", "8f", 0.0141, 0.2524, 0.6602], ["H", "8f", 0.0762, 0.0121, 0.3715], ["H", "8f", 0.0806, 0.2523, 0.1992], ["H", "8f", 0.0838, 0.4204, 0.8467], ["H", "8f", 0.1273, 0.0136, 0.6034], ["H", "8f", 0.1418, 0.477, 0.6268], ["H", "8f", 0.1596, 0.2048, 0.5223], ["H", "8f", 0.2401, 0.2636, 0.1288], ["H", "8f", 0.2494, 0.0243, 0.536]], "relaxed_in": "r²SCAN+rVV10", "starting_structure": "a calculated one from the Materials Project"}, "ground_state": {"method": "r²SCAN+rVV10", "program": "dft", "energy_above_hull_meV_per_atom": 63, "magnetic_order": "none"}, "notes_on_the_results": {"notes": ["The bands have a gap of 5.33 eV, against a gap of 5.34 eV without spin–orbit coupling.", "Within 0.3 eV of their bottom, the conduction bands have minima at Γ (one valley), at a point near k = (0, 0.7, 0) (2 valleys, 0.10 eV higher) and at Γ (one valley, 0.23 eV higher). Here k is in the reciprocal axes of the conventional cell. Valleys with a barrier of under 15 meV between them count as one."]}, "run_times": {"this_property": ["r²SCAN single point, 2 runs (48 atoms): 6 s (24 k-points) and 8 s (84 k-points) on 16 vCPUs (AMD EPYC).", "r²SCAN single point with band energies, 3 runs (48 atoms, 24 k-points): from 7 s (bands at 36 k-points) to 10 s (bands at 73 k-points) on 16 vCPUs (AMD EPYC), summing to 25 s.", "r²SCAN+SOC single point with band energies, 3 runs (48 atoms, 24 k-points): from 26 s (bands at 17 k-points) to 2.9 min (bands at 157 k-points) on 16 vCPUs (Intel Xeon), summing to 4.1 min.", "BoltzTraP2, band interpolation and Boltzmann transport (48 atoms, 17 bands, 166 irreducible k-points): 5 s on 4 vCPUs (Intel Xeon).", "BoltzTraP2, band interpolation and search for valleys (48 atoms, 17 bands, 166 irreducible k-points): 3 s on 4 vCPUs (Intel Xeon).", "Together these used 76 vCPU-minutes."]}}